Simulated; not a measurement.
{"material": "amorphous Ge₃₇Sb₂₇S₃₆", "family": "infrared chalcogenide glasses", "design": {"base": "S", "second": "Sb", "second_percent": 27, "third": "Ge", "third_percent": 37, "fourth": null, "fourth_percent": 0}, "nominal_atomic_percent": {"Ge": 37.0, "S": 36.0, "Sb": 27.0}, "method": "One cell of this glass, which learned potentials quenched from the melt and DFT then relaxed. One cell's values scatter about the glass's. The melts were cooled under a load, which was chosen to bring six trial glasses near their measured densities. So fast a quench leaves more disorder than a real glass has, and the composition may really crystallise or unmix. VASP then calculated the cells in r²SCAN+rVV10 at one k-point, without spin. A cell counts as relaxed if no force is over 0.15 eV/Å. A learned potential proposes how the ions follow a strain or a field, and directions in which it slides are pinned. That can leave one cell's modulus a fifth too high. The moduli are Voigt's averages, an upper bound. Neighbours are counted within 0.4 Å of the sum of their covalent radii but not across four-membered rings, and their means are over the atoms. The mean bond length averages each kind of bond's median. The formation energy is from the elements' crystals and molecules, whose runs had their own cutoff and k-meshes, with no correction. The electrons' responses are plain r²SCAN's. The spectrum is of independent electrons on a finer mesh, with the empty bands raised by HSE06's shift. Tauc's line is fitted where α is 100,000 to 400,000 per cm. The index is at 1550 nm, from that spectrum alone. The index leaves out the defects' absorption, below the Tauc gap or under 0.25 eV in r²SCAN. A nearly gapless cell's index can be a fifth from the others'.", "check_against_measurements": {"summary": "Against measurements on chalcogenide films and glasses, this method's mean error, and its root-mean-square error in a change, were: density 3% low and 4% (32 cases, and 1 with no value); Young's modulus 14% low and 20% (32 cases); index 7% high and 11% (18 cases); dielectric constant κ 4% high and 24% (8 cases, and 2 with no value); Tauc gap 22% low and 29% (27 cases). Over amorphous materials of all sorts, they were 1% high and 2% for 50 bond lengths, and 1% high and 13% for 53 coordination numbers. Between like materials the Tauc gap did no better than predicting no change. There were too few cases to judge dielectric constant κ. No formation energy or thermal conductivity was compared.", "properties": {"density": {"bar": "met", "least_change_taken_as_resolved": "10%"}, "Young's modulus": {"bar": "missed, with an error in a change of 20%, against a bar of 13% and 44% for predicting no change", "least_change_taken_as_resolved": "22%"}, "refractive index": {"bar": "missed, with an error in a change of 11%, against a bar of 3.5% and 22% for predicting no change", "least_change_taken_as_resolved": "13%"}, "mean bond length": {"bar": "missed, with an error in a change of 2.7% among films, against a bar of 2% and 22% for predicting no change", "least_change_taken_as_resolved": "4%"}, "mean coordination number": {"bar": "missed, with an error in a change of 13% (15% among films), against a bar of 10% and 69% for predicting no change", "least_change_taken_as_resolved": "17%"}}, "failed": {"Tauc gap, between like materials": "an error in a change of 29%, against a bar of 9% and 24% for predicting no change"}}, "atoms_in_the_cell": {"Ge": 38, "S": 37, "Sb": 28}, "density_g_per_cm3": 4.551, "youngs_modulus_gpa": 32.892, "mean_coordination": 3.087, "mean_bond_length_angstrom": 2.515, "formation_energy_ev_per_atom": -0.068, "refractive_index": 4.316, "tauc_gap_ev": 0.778, "bulk_modulus_gpa": 24.781, "shear_modulus_gpa": 12.861, "hse06_gap_between_levels_at_gamma_ev": 0.652, "failures": ["It gave no response to a field. Its gap in r²SCAN is under 0.25 eV, which is too narrow for a finite field."], "structure_from_the_learned_potential": {"cubic_cell_side_angstrom": 13.894, "positions_angstrom": {"Ge": [[12.227, 6.704, 10.316], [0.708, 10.259, 8.125], [7.613, 6.186, 3.436], [3.829, 7.331, 6.893], [11.521, 7.021, 0.501], [13.207, 4.409, 2.953], [2.655, 4.552, 12.103], [3.412, 5.148, 3.616], [12.326, 10.768, 9.094], [9.515, 7.762, 8.604], [11.312, 0.414, 10.611], [6.822, 3.323, 5.088], [8.789, 7.674, 5.142], [7.489, 0.305, 4.047], [9.332, 7.673, 13.466], [6.712, 8.398, 2.923], [3.875, 9.023, 10.555], [4.784, 2.082, 9.015], [5.224, 8.424, 13.611], [9.922, 9.305, 11.711], [3.925, 0.191, 11.804], [1.398, 1.768, 2.134], [1.508, 7.965, 7.874], [9.35, 1.428, 5.423], [7.894, 2.12, 11.645], [12.449, 9.094, 1.497], [10.718, 11.946, 3.403], [7.938, 11.345, 0.383], [5.5, 1.89, 6.614], [13.45, 6.449, 8.103], [2.005, 11.957, 5.047], [6.831, 6.28, 10.366], [2.512, 5.434, 9.795], [10.941, 12.15, 7.515], [7.506, 8.956, 0.657], [6.187, 3.698, 10.43], [4.505, 12.148, 13.262], [4.73, 1.794, 13.565]], "S": [[4.513, 6.775, 1.092], [13.258, 2.622, 1.62], [6.332, 2.085, 3.248], [11.91, 1.227, 12.56], [10.121, 6.015, 9.851], [10.529, 9.622, 2.606], [8.027, 7.01, 7.184], [6.231, 13.683, 5.927], [4.752, 13.285, 1.342], [4.843, 3.891, 12.357], [6.565, 11.69, 12.476], [12.39, 5.747, 6.28], [4.939, 8.836, 8.486], [8.601, 9.385, 9.879], [5.352, 0.115, 10.052], [7.542, 9.53, 4.661], [0.65, 4.547, 8.931], [3.581, 10.372, 5.746], [0.146, 11.062, 6.146], [6.0, 5.368, 4.905], [10.325, 11.005, 5.62], [11.45, 1.04, 4.795], [13.021, 11.984, 3.421], [6.994, 1.605, 13.685], [2.821, 13.606, 6.938], [1.241, 1.476, 4.369], [9.045, 3.619, 4.971], [1.295, 2.815, 12.363], [12.063, 8.985, 10.909], [4.97, 7.19, 11.641], [4.214, 5.507, 8.388], [1.385, 13.676, 1.087], [2.189, 4.963, 5.546], [1.887, 7.665, 10.15], [11.425, 8.536, 7.716], [2.297, 11.333, 9.309], [12.739, 12.491, 10.557]], "Sb": [[3.717, 0.801, 4.855], [9.752, 3.085, 1.471], [10.855, 5.501, 2.575], [8.429, 12.66, 8.317], [8.734, 1.583, 7.994], [6.493, 12.071, 2.594], [4.129, 7.988, 3.237], [13.191, 10.847, 13.557], [2.138, 1.829, 8.345], [1.473, 6.694, 13.278], [10.225, 3.321, 12.492], [10.335, 11.662, 12.903], [4.366, 11.286, 7.85], [2.95, 9.958, 13.392], [12.817, 5.434, 12.635], [1.428, 0.737, 10.989], [11.488, 2.197, 8.641], [1.219, 6.024, 2.135], [8.174, 5.529, 12.637], [0.419, 8.536, 3.316], [3.336, 3.392, 1.394], [0.003, 3.765, 5.483], [2.554, 10.239, 2.365], [12.629, 0.269, 6.834], [8.85, 13.473, 11.014], [7.231, 4.468, 1.28], [11.331, 8.636, 5.179], [12.866, 13.214, 1.273]]}}, "structure_relaxed_by_dft": {"cubic_cell_side_angstrom": 13.897, "positions_angstrom": {"Ge": [[12.249, 6.734, 10.306], [0.691, 10.267, 8.147], [7.56, 6.144, 3.348], [3.855, 7.296, 7.018], [11.501, 7.061, 0.554], [13.171, 4.424, 3.08], [2.601, 4.462, 12.587], [3.25, 5.085, 3.769], [12.35, 10.761, 9.157], [9.528, 7.788, 8.588], [11.372, 0.272, 10.802], [6.96, 3.276, 5.01], [8.723, 7.642, 5.117], [7.797, 0.053, 3.936], [9.312, 7.615, 13.484], [6.628, 8.375, 2.869], [3.904, 9.088, 10.602], [4.931, 2.093, 8.879], [5.147, 8.391, 13.612], [9.912, 9.288, 11.757], [3.797, 0.16, 11.598], [1.497, 1.88, 1.886], [1.544, 7.962, 7.938], [9.471, 1.425, 5.512], [7.993, 2.056, 11.598], [12.49, 9.144, 1.538], [10.778, 12.051, 3.414], [7.576, 11.279, 0.285], [5.728, 1.786, 6.537], [13.576, 6.342, 8.168], [1.926, 12.041, 5.053], [6.865, 6.316, 10.362], [2.571, 5.495, 10.148], [10.937, 12.16, 7.605], [7.422, 8.869, 0.6], [6.416, 3.657, 10.231], [4.216, 12.091, 13.091], [4.756, 1.819, 13.18]], "S": [[4.444, 6.638, 0.994], [13.325, 2.769, 1.557], [6.601, 1.954, 3.194], [11.95, 1.105, 12.762], [10.139, 6.04, 9.841], [10.5, 9.76, 2.565], [8.0, 7.041, 7.195], [6.409, 13.595, 5.906], [4.56, 13.286, 1.088], [4.975, 3.829, 12.045], [6.257, 11.478, 12.315], [12.344, 5.611, 6.453], [4.965, 8.922, 8.523], [8.615, 9.404, 9.906], [5.32, 0.076, 9.92], [7.392, 9.471, 4.654], [0.733, 4.524, 9.103], [3.521, 10.434, 5.754], [0.083, 11.153, 6.206], [6.042, 5.295, 4.894], [10.202, 11.12, 5.657], [11.707, 1.248, 5.104], [13.088, 11.988, 3.462], [6.959, 1.487, 13.586], [2.879, 13.722, 6.817], [1.657, 1.816, 4.154], [9.152, 3.665, 5.105], [1.014, 2.863, 12.134], [12.069, 9.022, 10.902], [4.988, 7.193, 11.627], [4.204, 5.561, 8.586], [1.325, 13.727, 0.992], [1.986, 5.353, 5.665], [1.858, 7.746, 10.24], [11.406, 8.551, 7.651], [2.257, 11.432, 9.296], [12.922, 12.492, 10.556]], "Sb": [[3.989, 0.741, 4.736], [9.857, 3.007, 1.432], [10.792, 5.484, 2.59], [8.436, 12.674, 8.394], [8.819, 1.618, 8.129], [6.049, 11.868, 2.39], [4.068, 7.814, 3.126], [13.207, 10.867, 13.549], [2.315, 2.065, 8.074], [1.236, 6.787, 13.424], [10.321, 3.277, 12.455], [10.149, 11.604, 13.141], [4.329, 11.36, 7.845], [2.709, 9.853, 13.435], [12.713, 5.455, 12.659], [1.393, 0.954, 10.654], [11.493, 2.187, 8.941], [1.103, 6.142, 2.279], [8.178, 5.43, 12.648], [0.397, 8.63, 3.471], [3.618, 3.313, 1.145], [0.034, 3.78, 5.605], [2.609, 10.214, 2.405], [12.701, 0.297, 7.15], [8.891, 13.315, 11.144], [7.241, 4.252, 1.258], [11.188, 8.803, 5.134], [12.838, 13.229, 1.297]]}}, "run_times": ["melt and quench on a learned NEP in LAMMPS, and an anneal on PET-MAD-S 1.6, 6 runs (97 to 103 atoms): 1,452 to 1,551 s each on 4 vCPUs (AMD EPYC).", "r²SCAN+rVV10 relaxation in VASP, 6 runs (97 to 103 atoms): 533 to 1,646 s each on 16 vCPUs (AMD EPYC, Intel Xeon).", "r²SCAN response to a field in VASP, 3 runs (97 to 103 atoms): 1,510 to 6,209 s each on 16 vCPUs (AMD EPYC, Intel Xeon).", "r²SCAN+rVV10 elastic constants in VASP, 6 runs (97 to 103 atoms): 759 to 1,721 s each on 16 vCPUs (AMD EPYC, Intel Xeon).", "HSE06 levels in VASP, 4 runs (97 to 103 atoms): 152 to 240 s each on 16 vCPUs (AMD EPYC, Intel Xeon).", "r²SCAN optical spectrum in VASP, 4 runs (97 to 103 atoms): 553 to 773 s each on 16 vCPUs (AMD EPYC).", "r²SCAN+rVV10 force constants in VASP, 2 runs (97 to 103 atoms): 364 to 569 s each on 16 vCPUs (AMD EPYC, Intel Xeon).", "r²SCAN response to a field in VASP, with no result: 98 s on 16 vCPUs (AMD EPYC)."]}